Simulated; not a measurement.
{"film": "amorphous In–Ga–Zn oxide (In:Ga:Zn = 2:2:1)", "defect": "one added H", "method": "Plane-wave PAW DFT in VASP 6.6.1, with the potentials In_d, Ga_d_GW, Zn, O and H, at 450 eV, in a periodic amorphous cell of about 72 metal atoms, made self-consistent at the one k-point (¼, ¼, ¼). Each run begins with a rough one in PBEsol, which in a charged cell gives a BRMIX warning, as it starts from neutral atoms. Every run is a single point at a structure that r²SCAN relaxed in our DFT code, in a cell that a learned potential had quenched. A defect's structure is a minimum from a search about one site. It needn't be the lowest there, nor its charge the stable one. The cell has one defect for about 100 O, and a uniform background cancels any charge. Its O are matched to the perfect film's by the least movement, which also names any vacant site, and a distance from the defect is from the nearest of that site and its H. r²SCAN and LAK are meta-GGAs, and HSE06 is a screened hybrid. A shift is a core electron's binding energy, as XPS sees it, less its element's mean in the perfect cell. An initial-state shift has no hole, and is that of the depth of r²SCAN's 1s level, for the metals too. A shift with the hole comes from the cost in total energy of taking an electron from one atom's O 1s, In 3d, Ga 2p or Zn 2p shell and out of the cell, while the valence electrons relax, without spin, and the atoms and the other core electrons are held. That cost less the 1s level's depth is set against its mean over eight O, or two atoms of that metal, drawn at random from the perfect cell, and the difference is added to the initial-state shift. A defect's cell is aligned with the perfect one on the levels of the half of the atoms that lie furthest from the defect. The atoms described are any hydroxyl's O, the nearest metal to any H on metal and, where electrons are trapped, the nearby metal or pair of metals whose spheres gain most s electrons in r²SCAN. Beside an H, those must also match the metals that hold the electrons in our DFT code. If that leaves no O or no metal, the most changed one is added, which is that within 4 Å whose 1s level the defect moves most, up or down. In, Ga and Zn count as bonded to O within 2.65, 2.35 and 2.5 Å, and to H within 2.45, 2.2 and 2.25, and H to O within 1.3.", "film's_making": "The film is modelled by 8 cubic, periodic and stoichiometric cells of 168 atoms, with no surface and no hydrogen of their own. A learned potential cooled each from a melt, at 10 K/ps from 1,900 to 700 K, at no pressure. r²SCAN relaxed the cells to zero pressure, though a cube keeps a shear stress of about 1 GPa, and aged them: it put a vacancy (neutral, and +2) or a proton at each O, or a hydride beside each metal atom, relaxed, undid that and relaxed again, and kept any form that was over 0.04 eV lower with no O–O or metal–metal bond. A wider search can still find lower ones. A sputtered or ALD film isn't made so, and its structure may differ.", "known_errors": "An initial-state shift can have the wrong sign beside a defect: in our first 450 or so defects, r²SCAN's hole added 0.4 to 1.0 eV at a hydroxyl, and took 0.3 to 1.0 eV from a metal with trapped electrons, 0.2 ± 0.1 from a hydride's metal and 0.1 ± 0.2 from an O beside a vacancy. Beside a charged defect that was alone, with no free carriers, the shifts would be roughly 0.2 eV higher for each positive charge and lower for each negative one, which can be 100% of them, and that isn't added. The few drawn atoms leave the zero of the shifts with a hole unsure by about 0.04 eV, or 8% of a shift of 0.5 eV. In five defects' cells, a cutoff of 600 eV or four k-points moved r²SCAN's shifts by at most 0.01 eV, or 2% of their mean size. Between gases, such shifts were within about 5% of those of PySCF with all electrons, though each metal had only two or three gases. No larger cell was tried, and no second code has repeated a film.", "lab_check": "Against hydroxyls' measured O 1s shifts in eight crystalline hydroxides and oxyhydroxides, r²SCAN's were 14% (0.16 eV) off on average, mostly too small, which passes our bar of 25%. LAK's and HSE06's were 12% off. In amorphous InGaZnO₄, ZnGa₂O₄ and ZnAl₂O₄, seven separations of O 1s from a metal's line, less the same in that metal's own oxide, were 92% (0.23 eV) off in r²SCAN, which misses that bar, though the sources themselves scatter by 0.1 to 0.3 eV. The shifts of metal–metal bonds in GaSe and InSe had the right sign and were 33% too small, but are too few for a test. No shift at a vacancy or a hydride was checked.", "series": "XPS shifts: added H atoms in amorphous In–Ga–Zn oxide (In:Ga:Zn = 2:2:1)", "cell": {"name": "cell 8, site 164", "atoms_with_no_defect": "In28 Ga28 Zn14 O98", "side_Å": 12.98, "film's_density_g/cm³": 5.88}, "charge": "−1", "hydrogen_is": "H on metal", "atoms_within_4_Å_of_the_defect_or_described_below,_by_their_numbers_in_this_cell,_xyz_in_Å": "H 168: 0.00 0.00 0.00; In 1: -0.77 1.28 -0.91; O 77: 0.43 -0.08 2.41; Ga 53: 1.46 -1.34 1.50; Ga 55: -1.31 0.51 2.19; O 136: -1.98 1.62 0.88; O 148: 1.11 -2.53 0.10; O 92: -1.13 -0.03 -2.58; O 139: -2.06 -2.00 0.23; O 146: 0.94 2.60 -0.89; O 164: 1.90 -0.57 -2.33; O 108: 2.96 -0.59 0.76; Zn 62: -0.60 -3.03 0.90; Ga 33: 0.34 -1.01 -3.17; Zn 69: 2.12 2.82 0.70; In 19: 3.20 -1.68 -1.00; O 107: -2.70 -0.65 2.65; O 97: -1.93 2.67 -2.00; O 88: -0.26 -2.76 -2.83", "about_this_form": ["This form came from a search for H on metal, which usually isn't the lowest at this charge: in r²SCAN a hydroxyl beside a metal–metal bond is often lower.", "The film doesn't go back once this defect is undone, so its changes include a lasting rearrangement."], "atoms": [{"line": "O 1s of atom 92", "is": "the most changed O within 4 Å", "neighbours_(and_how_many_O_each_metal_has)": "Ga at 1.82 Å (4 O), Ga at 1.86 Å (4 O), In at 2.16 Å (4 O)", "from_the_defect_Å": 2.82, "in_the_perfect_film": "Ga at 1.85 Å (4 O), Ga at 1.89 Å (4 O), In at 2.12 Å (5 O)", "moved_from_there_Å": 0.23, "initial-state_shift_in_r²SCAN_eV": -0.18, "of_which_the_change_from_the_perfect_film_eV": -0.41, "shift_with_the_hole_eV": {"r²SCAN": 0.01, "LAK": 0.01, "HSE06": 0.01}}, {"line": "In 3d of atom 1", "is": "the nearest metal to an H on metal", "neighbours": "O at 2.12, 2.16, 2.16 and 2.18 Å; H at 1.75 Å; nearest metal Ga at 3.24 Å", "from_the_defect_Å": 1.75, "in_the_perfect_film": "O at 2.11, 2.12, 2.12, 2.16 and 2.18 Å; nearest metal Ga at 3.04 Å", "moved_from_there_Å": 0.13, "initial-state_shift_in_r²SCAN_eV": -0.26, "of_which_the_change_from_the_perfect_film_eV": -0.37, "shift_with_the_hole_eV": {"r²SCAN": -0.33, "LAK": -0.4, "HSE06": -0.37}}], "other_atoms_within_4_Å": {"columns": "the atom (and its neighbours), its distance from the defect in Å, its initial-state shift in r²SCAN, and the change in that from the perfect film, in eV", "rows": ["O 77 (InGa2) 2.45 0.17 -0.02", "Ga 53 (4 O) 2.49 -0.18 0.02", "Ga 55 (4 O) 2.60 -0.01 -0.03", "O 136 (InGa2) 2.70 -0.04 -0.06", "O 148 (In2GaZn) 2.77 -0.26 -0.09", "O 139 (InGaZn) 2.87 -0.49 -0.01", "O 146 (In2Zn2) 2.90 0.08 -0.21", "O 164 (InGaZn) 3.06 -0.65 -0.02", "O 108 (InGaZn) 3.11 -0.23 -0.16", "Zn 62 (4 O) 3.21 0.16 0.01", "Ga 33 (4 O) 3.35 -0.33 -0.09", "Zn 69 (4 O) 3.60 0.38 -0.03", "In 19 (6 O) 3.75 -0.22 -0.03", "O 107 (InGa2) 3.84 0.18 -0.12", "O 97 (InGa2) 3.86 -0.06 0.02", "O 88 (In2GaZn) 3.96 -0.22 -0.01"]}, "initial-state_shifts_in_r²SCAN_of_the_cell's_98_O": {"mean_change_from_the_perfect_film_of_the_11_within_4_Å_eV": -0.1, "greatest_eV": {"here": 0.99, "at_the_same_sites_in_the_perfect_film": 0.91}, "number_over_+0.8_eV": {"here": 1, "at_the_same_sites_in_the_perfect_film": 1}}, "rough_addition_to_the_shifts_beside_the_defect_if_it_were_alone,_with_no_background_or_free_carriers,_as_a_point_charge_in_the_film's_calculated_static_permittivity_eV": -0.21, "mean_seconds_for_one_hole_on_16_vCPUs,_with_the_last_two_starting_from_r²SCAN's_orbitals": {"the start in PBEsol": 285, "r²SCAN": 471, "LAK": 602, "HSE06": 3014}, "run_times": ["r²SCAN ground state, with core levels and field gradients, in VASP, 2 runs (168 to 169 atoms): 729 to 740 s each on 16 vCPUs (AMD EPYC).", "single points with a core hole in r²SCAN, then LAK, then HSE06, in VASP, 2 runs (169 atoms): 3,873 to 4,875 s each on 16 vCPUs (AMD EPYC).", "LAK ground state, with core levels and field gradients, in VASP (169 atoms): 1,023 s on 16 vCPUs (AMD EPYC).", "HSE06 ground state, with core levels and field gradients, in VASP (169 atoms): 2,623 s on 16 vCPUs (AMD EPYC)."]}